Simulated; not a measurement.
{"formula": "CrGeMoO6", "space_group": "P4_2nm", "property": "band gap and magnetic moments under pressure", "method": {"name": "r²SCAN+U (U = 1 eV on Cr and 2.7 eV on Mo), from cells of slightly less and more volume with the shape and atoms relaxed, at 0 K", "program": "dft", "known_error": "In our tests of r²SCAN on nine mostly stiff crystals without moments, the gap's dE/d ln V was on average 1.0 eV from the measured one and its dE/dP 7 meV per GPa, though a soft crystal's error per GPa can be many times that, and those tests say nothing of a magnet's slopes."}, "notes": ["The remaining notes are on the crystal's structure and ground state.", "The gap in r²SCAN+U may be too narrow, but a U on Mo or W can also open a gap in a crystal that is really a metal.", "r²SCAN+U can choose the wrong magnetic order, or give one to a crystal that really has none."], "values": {"gap_slope_with_pressure_meV_per_GPa": -6.3, "gap_slope_with_log_volume_eV": 1.58, "least_direct_gap_slope_with_log_volume_eV": 1.58, "log_moment_slope_with_log_volume": 0.32, "hydrostatic_bulk_modulus_GPa": 248}, "structure": {"cell": {"a": 4.508, "c": 8.976}, "sites": [["Cr", "2a", 0, 0, 0], ["Ge", "2a", 0, 0, 0.335], ["Mo", "2a", 0, 0, 0.668], ["O", "4c", 0.1919, 0.1919, 0.4967], ["O", "4c", 0.1952, 0.1952, 0.1745], ["O", "4c", 0.2041, 0.2041, 0.8355]], "relaxed_in": "r²SCAN+U (U = 1 eV on Cr and 2.7 eV on Mo)", "starting_structure": "a calculated one from the Alexandria database"}, "ground_state": {"method": "r²SCAN+U", "program": "dft", "energy_above_hull_meV_per_atom": 3, "band_gap_eV": 1.42, "magnetic_order": "antiferromagnetic"}, "notes_on_the_results": {"notes": ["With 2% less and more volume (steps of 0.02 in ln V), and the shape and atoms relaxed, in the same magnetic order, the pressure changes by +5.20 and −4.73 GPa, which is a bulk modulus of 248 GPa. Each 1% of volume changes a by 0.38% and c by 0.25%.", "The r²SCAN+U gap changes by −32 meV when squeezed and by +31 meV when stretched, so dE/d ln V is 1.58 eV and dE/dP is −6.3 meV per GPa.", "The gap stays direct, so the least direct gap has nearly the same slope.", "The integral of the spin density's size, which is 0.47 μB per atom, changes by −0.63% when squeezed and by +0.66% when stretched, so d ln m/d ln V is 0.32."]}, "run_times": {"this_property": ["r²SCAN+U relaxation in a fixed cell, 5 runs (18 atoms, 192 k-points, spin-polarised): from 25 s (2 steps) to 44 s (4 steps) on 16 vCPUs (AMD EPYC), summing to 2.7 min.", "r²SCAN+U single point with band energies, 3 runs (18 atoms, 192 k-points, bands at 41 k-points, spin-polarised): 20 to 24 s each on 16 vCPUs (AMD EPYC), summing to 66 s.", "Together these used 61 vCPU-minutes."]}}